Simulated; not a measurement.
{"formula": "K4Si23", "space_group": "Pm-3n", "property": "relaxed structure and ground state", "method": {"name": "r²SCAN", "program": "VASP 6.6.1", "in_general": "The crystal is relaxed with density functional theory in VASP, a plane-wave PAW code, using r²SCAN, a meta-GGA functional, with spin. DFT starts from a learned potential's guess (PET-MAD or PET-OMat) where that lies near the starting structure, and from the starting structure too where the guess goes far. A few collinear magnetic orders are tried wherever a moment survives, and the relaxation keeps the starting symmetry unless such an order lowers it. All this is at 0 K, for perfectly ordered crystals, without zero-point energy, spin–orbit coupling, a Hubbard U or long-range dispersion forces. VASP gives the energies, forces and stresses, and our own optimiser moves the atoms and the cell, with the stress corrected for the finite cutoff."}, "structure": {"cell": {"a": 10.285}, "sites": [["K", "2a", 0, 0, 0], ["K", "6c", 0.25, 0, 0.5], ["Si", "6d", 0.25, 0.5, 0], ["Si", "16i", 0.1849, 0.1849, 0.1849], ["Si", "24k", 0, 0.1184, 0.3065]], "relaxed_in": "r²SCAN", "starting_structure": "a calculated one from the Materials Project", "before_relaxation": {"space_group": "Pm-3n", "cell": {"a": 10.285}, "sites": [["K", "2a", 0, 0, 0], ["K", "6c", 0.25, 0, 0.5], ["Si", "6d", 0.25, 0.5, 0], ["Si", "16i", 0.185, 0.185, 0.185], ["Si", "24k", 0, 0.1184, 0.3066]]}}, "values": {"volume_Å3_per_atom": 20.15, "density_g_per_cm3": 2.45, "formation_energy_eV_per_atom": -0.029, "cohesive_energy_eV_per_atom": 4.13, "band_gap_eV": 0.0, "magnetic_order": "none"}, "notes_on_the_results": {"notes": ["Relaxed K₄Si₂₃: space group Pm-3n, 54 atoms in the primitive cell, 20.15 Å³ per atom, 2.45 g/cm³", "Neighbours: K1 has 20 Si (8 at 3.29 and 12 at 3.38 Å). K2 has 24 Si at 3.47 to 3.97 Å. Si1 has 4 Si at 2.41 Å and 4 K at 3.64 Å. Si2 has 4 Si (1 at 2.32 and 3 at 2.38 Å) and 4 K (1 at 3.29 and 3 at 3.82 Å) [12 more Si at 3.80 to 3.86 Å]. Si3 has 4 Si (2 at 2.38, 1 at 2.41 and 1 at 2.44 Å) and 4 K (1 at 3.38, 2 at 3.47 and 1 at 3.97 Å) [10 more Si at 3.82 to 3.90 Å].", "Formation energy: −0.029 eV per atom, from bcc K (space group Im-3m) and Si (space group Fd-3m).", "Magnetism: no moments survive from a start with parallel spins.", "Band gap (r²SCAN): none, so it is a metal. Its Fermi level lies about 0.7 eV above a gap of about 1.4 eV, with 8 electrons between them for every 54 atoms. The density of states at the Fermi level, averaged over about 0.1 eV, is 0.28 per eV per atom."]}, "run_times": {"this_calculation": ["The learned potential PET-MAD, first guess at the structure, which DFT may not use (54 atoms): 16 s on 4 vCPUs (Intel Xeon).", "VASP, r²SCAN single point (54 atoms, 4 k-points, spin-polarised, light settings): 33 min on 4 vCPUs (Intel Xeon).", "VASP, r²SCAN single point (54 atoms, 54 k-points): 8.4 min on 16 vCPUs (AMD EPYC).", "The learned potential PET-OMat, finite-difference Hessian to precondition DFT's relaxation (54 atoms): 12 s on 4 vCPUs (Intel Xeon).", "VASP, r²SCAN relaxation (54 atoms, 3×3×3 k-mesh, 3 steps): 8.9 min on 16 vCPUs (AMD EPYC).", "VASP, r²SCAN single point with band energies (54 atoms, 54 k-points, bands at 26 k-points): 20 min on 16 vCPUs (AMD EPYC).", "Together these used 12 vCPU-hours."]}}